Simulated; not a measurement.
{"material": "amorphous SiO₂/largely crystalline HfO₂ with an oxide layer of Al", "family": "dipole layers between amorphous silica and largely crystalline hafnia", "design": {"dopant": "Al", "codopant": null, "share": 50}, "added_cations_1e14_per_cm2": {"Al": 7.26}, "method": "Learned potentials made this structure. NEP89 quenched the two films, and PET-MAD relaxed them, and then, with every mass set to 25 u, melted the middle of the stack at 5000 K, held it at 3200 K for 4.5 ps, cooled it to 1400 K in 9 ps and then to 100 K, and relaxed it. r²SCAN in our DFT code at 500 eV (PAW, Γ point, dipole correction) then relaxed it for up to 12 steps, towards 0.12 eV/Å. Atoms tagged 0 stayed where the potentials put them, and those tagged 2 moved as one body. The undoped stacks' and crystalline oxides' values were calculated beforehand in our DFT code, with the same PAW files. A threshold shift is the vacuum step of a blank, which is the same stack with a layer of HfO₂, less this stack's. Each film's order is measured by the strongest Bragg peak of its outermost 12 cations, which is 1 in a perfect crystal. With only that many atoms, even a glass has a sizeable peak by chance. They are mostly atoms that are held during the melt, so either film can be less ordered nearer the layer. A cell counts only if a chain of bonds to oxygen joins the silica to the hafnia. By our own rule, a bond is within 1.25 times the sum of two covalent radii, or 3.1 Å for Ag, Cd, Hg, Tl, Pb, Bi and Po. This test wasn't applied to the blank's cells, or to those of the check against measurements.", "check_against_measurements": {"summary": "This method missed its check against measured shifts twice. At first, against the stack with no layer, only three of La, Al, Y, Mg and Sc had the right sign, where four were asked. The blank was brought in after that, and Ti, Ta, Sr and three lanthanides were tried, the last with Y standing in for them in the melt. Differences between layers were then 0.32 V off (root mean square), where 0.25 was allowed and predicting no change gives 0.44. Against the blank, ten of the 11 shifts were too negative, and two of the three measured as positive weren't reproduced. The most negative shift was about twice the largest reported for it, and for the four new elements with negative measured shifts, differences were no better than predicting none. So the check supports a large change's direction, and not its size. Most measured doses are unknown, and two values are inferred from abstracts. The other elements, and the gap, thickness and energy, are unchecked.", "properties": {"threshold shift": {"bar": "missed, with differences between layers 0.32 V off, where 0.25 was allowed and predicting no change gives 0.44, and two of three measured positive shifts not reproduced", "least_change_taken_as_resolved": "0.75 V"}}}, "limits": "There is no silicon channel, gate metal or fixed charge, and the layer was put at the interface by hand. The potentials have no explicit long-range electrostatics. PET-MAD's energies favour large dipoles more than r²SCAN's do, so it probably exaggerates differences between layers. The slab's free faces can set its gap. The melt's height is fixed by an assumed volume for each oxide, which the added thickness mostly repeats.", "zero_of_the_shifts": "The blank only adds HfO₂ to HfO₂, which should shift nothing, yet its vacuum step lies 0.26 ± 0.05 V from that of the stack with no layer, for an unknown cause. So the zero of these shifts is unsure by about that much, and those from the blank were mostly more negative than the measured ones.", "cells": 128, "threshold_shift_V": {"mean": 0.183, "standard_error": 0.08}, "added_thickness_angstrom": {"mean": 1.958, "standard_error": 0.02}, "slab_gap_r2SCAN_plus_HSE06_opening_eV": {"mean": 4.997, "standard_error": 0.042}, "energy_per_cation_from_crystalline_oxide_eV": {"mean": 0.407, "standard_error": 0.029}, "single_cells_shifts_V": [0.28, -1.7, -0.74, -0.51, 0.6, 2.23, 0.74, 0.6, 0.02, -2.76, -1.05, -0.86, 1.1, -0.99, -0.34, 0.9, 0.46, -0.13, 0.37, -0.64, 0.34, 1.46, 0.37, 1.01, -1.4, 0.83, 0.04, 0.21, -1.61, 0.53, 0.49, 1.5, 0.78, -0.37, 2.02, -1.13, -0.31, 0.05, -0.33, 0.43, -0.09, -0.22, -0.96, 1.03, 0.12, 2.36, 0.91, 1.7, 1.43, -0.34, -0.47, -0.92, 0.4, 0.78, 0.94, 0.62, -0.07, 0.67, 0.31, 0.53, -0.17, 1.2, 0.87, -0.27, 0.36, 0.81, 1.2, 0.78, 0.38, 0.37, 0.38, 0.16, 0.62, 1.49, -1.71, 1.09, 0.39, -0.69, -0.06, 0.78, 0.12, 0.57, -0.01, -0.3, 1.11, -0.81, 1.29, 0.35, -0.62, -0.99, -0.99, 1.38, -0.78, 0.38, 0.39, 1.18, -2.21, 0.62, -1.43, -0.64, -0.96, 0.36, 0.39, -1.2, 1.53, -0.87, 0.19, 0.43, 0.85, 0.22, -0.16, -0.8, 1.13, 0.29, 1.63, -0.47, 0.35, -0.74, 0.6, 1.01, 0.47, -0.01, 1.1, 0.42, -0.73, -0.49, 1.58, -0.48], "report": "Means over 128 cells, each ± its standard error. Learned potentials melted, quenched and relaxed them, and r²SCAN relaxed their middles further.\nThreshold shift from the blank: +0.18 ± 0.08 V. Single cells scatter by 0.91 V, with quartiles of −0.47, +0.36 and +0.78 V.\nThat is a dipole of +0.07 ± 0.03 D for each added cation, counted positive where the hafnia's side is positive.\nFrom the stack with no layer, the shift would be +0.45 ± 0.08 V. The check against measurements didn't settle which zero is better.\nFormal ionic charges on the same atoms, with no electronic screening, would give +0.20 ± 0.27 V from the blank.\nIn 4 of the cells, HSE06 at fixed atoms moves the shift by −0.03 ± 0.00 V. That isn't included.\nMeasured with Al alone, in other stacks: +40 mV for each 10¹⁴/cm² (Suarez-Segovia et al., IEEE Electron Device Letters), and +0.12 V for 0.56 nm of its oxide (Zheng et al., IEEE Transactions on Electron Devices, 2022).\nAl: effective coordination number 4.1, with Al–O bonds of 1.79 Å. Of its oxygens, 38% also bind Si and 62% Hf. Its depths have a standard deviation of 1.7 Å.\nAgainst the stack with no layer, Si–O–Si bridges change by −2.1 ± 0.2 a cell, and oxygens on just one Si by +4.2 ± 0.4. Against the blank, whose HfO₂ itself opens about two bridges, they change by −0.1 ± 0.2 and +0.1 ± 0.4.\nIn 2 of the 128 cells in the mean, cutting 3 bonds or fewer would part the two films. The other 126 have a mean shift of +0.19 ± 0.08 V.\nThe outermost cations' strongest Bragg peak has a median of 1.00 in the hafnia and 0.58 in the silica.\nThickness added to the stack with no layer: +1.96 ± 0.02 Å. The melt was held 1.92 Å taller, by an assumed 26.5 Å³ for each added cation with its oxygen, so this thickness mostly repeats an input.\nGap of the whole slab: 5.00 ± 0.04 eV, against 5.09 in the blank. It is r²SCAN's mean of 3.90 eV, plus the 1.10 eV that HSE06 adds in 4 of the cells.\nIn r²SCAN the highest filled state lies 95% on O, with 25% in the two unmelted outer layers. In r²SCAN the lowest empty state lies 53% on Hf, 43% on O, with 67% in the two unmelted outer layers. A state's shares are as our DFT code divides it among the atoms, and another division would give other shares.\nEnergy to take in a cation from Al₂O₃ (space group 167, relaxed in r²SCAN in VASP): +0.41 ± 0.03 eV. It includes what the fast quench leaves in the glass.\nr²SCAN's root mean square force on the melted atoms was 0.19 eV/Å before it relaxed them. The largest force left in a cell has a median of 0.10 eV/Å, and is at most 1.59.", "run_times": ["melt and quench of 2 cells with the learned potential PET-MAD, 64 runs (164 atoms): 2,243 to 5,578 s each on 4 vCPUs (AMD EPYC, Intel Xeon).", "r²SCAN relaxation in our DFT code, 128 runs (164 atoms): 92 to 671 s each on 16 vCPUs (AMD EPYC, Intel Xeon).", "HSE06 single point in our DFT code, 4 runs (164 atoms): 344 to 856 s each on 16 vCPUs (AMD EPYC, Intel Xeon)."]}